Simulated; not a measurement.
{"material": "amorphous SiO₂/largely crystalline HfO₂ with an oxide layer of 50% La and 50% Th", "family": "dipole layers between amorphous silica and largely crystalline hafnia", "design": {"dopant": "Th", "codopant": "La", "share": 50}, "added_cations_1e14_per_cm2": {"La": 3.63, "Th": 3.63}, "method": "Learned potentials made this structure. NEP89 quenched the two films, and PET-MAD relaxed them, and then, with every mass set to 25 u, melted the middle of the stack at 5000 K, held it at 3200 K for 4.5 ps, cooled it to 1400 K in 9 ps and then to 100 K, and relaxed it. r²SCAN at 500 eV (PAW, Γ point, dipole correction) then relaxed it for up to 12 steps, towards 0.12 eV/Å. Atoms tagged 0 stayed where the potentials put them, and those tagged 2 moved as one body. The undoped stacks' and crystalline oxides' values were calculated beforehand in the DFT code, with the same PAW files. A threshold shift is the vacuum step of a blank, which is the same stack with a layer of HfO₂, less this stack's.", "check_against_measurements": "This method missed its check: for six elements, differences between mean shifts were 0.32 V off, where 0.25 was allowed and predicting no change gives 0.44. That supports a large change's direction, and not its size. The other quantities are unchecked. No measured shift was compared for Th.", "limits": "There is no silicon channel, gate metal or fixed charge, and the layer was put at the interface by hand. The potentials have no explicit long-range electrostatics. PET-MAD's energies favour large dipoles more than r²SCAN's do, so it probably exaggerates differences between layers. The slab's free faces can set its gap. The melt's height is fixed by an assumed volume for each oxide, which the added thickness mostly repeats.", "note": "This is one small glass. Its step scatters from glass to glass by 0.6 to 1.2 V, depending on the layer, so only the mean of many is a prediction. A state's shares are as the DFT code divides it among the atoms, and another division would give other shares.", "zero_of_the_shifts": "The blank only adds HfO₂ to HfO₂, which should shift nothing, yet its vacuum step lies 0.26 ± 0.05 V from that of the stack with no layer, for an unknown cause. So the zero of these shifts is unsure by about that much, and those from the blank were mostly more negative than the measured ones.", "threshold_shift_of_all_cells_V": {"mean": -0.472, "standard_error": 0.069, "cells": 128, "mean_from_the_stack_with_no_layer": -0.207}, "r2SCAN": {"vacuum_step_hafnia_less_silica_eV": -0.509, "slab_gap_eV": 4.313, "highest_filled_state_shares": {"O": 0.95, "Si": 0.01, "Hf": 0.03, "La": 0.01, "Th": 0.01}, "lowest_empty_state_shares": {"O": 0.42, "Si": 0.01, "Hf": 0.38, "La": 0.14, "Th": 0.04}, "threshold_shift_V": -0.83, "largest_force_left_eV_per_angstrom": 0.109, "dopants": {"La": {"effective_coordination_number": 5.18, "oxygen_bond_angstrom": 2.438, "share_of_its_oxygens_on_Si": 0.45, "share_of_its_oxygens_on_Hf": 0.68}, "Th": {"effective_coordination_number": 5.92, "oxygen_bond_angstrom": 2.348, "share_of_its_oxygens_on_Si": 0.38, "share_of_its_oxygens_on_Hf": 0.75}}, "Si_O_Si_bridges": 40, "oxygens_on_one_Si": 16, "O_O_bonds": 0}, "structure_from_the_learned_potentials": {"cell_angstrom": [10.5, 10.5, 30.0], "elements": "O Si O O O O Si O O O Si O O O Si O O Si O Si O Si O O O Si O Si Si O Si Si O O O O Si O O O O O Si O O O O O Si Si Si Si O O O O O O O O Si O O Si Si Si O O Si O Si O Hf O O O Hf Hf Hf O O O Hf Hf O O O Hf Hf O O Hf O O O O Hf O O Hf Hf Hf O O O O O O Hf O Hf O O O O O Hf O Hf Hf O Hf O Hf O O O O O O Hf O Hf O O O O O Hf Hf O O O O O O O O La Th O O La O Th O O O O Th O O La Th La O", "tags": "1010111101100101101110101000101111011100001000010010101001000001011011002222222111221221121211111221122211222111212121212121212122112212121112111111111111111111111111", "positions_angstrom": [[4.883, 4.14, 12.567], [9.276, 6.598, 8.993], [0.95, 2.038, 11.035], [2.996, 5.014, 5.276], [7.568, 0.717, 11.34], [8.965, 9.038, 11.85], [9.629, 6.194, 14.5], [9.133, 0.656, 13.442], [1.563, 6.036, 7.006], [8.937, 6.568, 10.574], [7.079, 1.862, 16.54], [9.256, 2.443, 7.56], [2.486, 1.594, 9.0], [6.777, 9.69, 13.238], [8.118, 1.306, 7.449], [4.734, 9.219, 11.51], [2.766, 4.716, 11.302], [5.619, 5.34, 8.547], [2.379, 10.426, 11.239], [2.393, 1.442, 10.58], [8.397, 5.344, 15.168], [3.418, 9.474, 7.53], [2.506, 3.109, 13.474], [8.483, 7.932, 8.474], [2.6, 7.812, 10.828], [4.455, 5.193, 5.978], [5.246, 6.572, 5.616], [1.819, 4.564, 6.343], [5.806, 8.549, 12.504], [4.248, 5.209, 7.636], [3.347, 9.194, 10.64], [0.072, 3.265, 10.389], [0.049, 4.545, 11.312], [3.938, 7.139, 16.055], [0.328, 7.123, 8.939], [6.814, 7.575, 11.691], [8.141, 10.31, 12.521], [3.614, 2.212, 11.29], [0.644, 3.569, 8.847], [4.739, 2.2, 7.693], [10.146, 8.079, 6.565], [4.772, 8.794, 6.954], [8.417, 7.481, 11.804], [6.522, 4.073, 8.027], [7.016, 1.912, 6.415], [3.622, 9.763, 9.132], [6.17, 6.789, 8.074], [9.037, 2.682, 10.362], [5.922, 2.996, 6.936], [5.887, 7.631, 6.701], [7.606, 1.933, 10.302], [8.675, 8.676, 7.049], [6.972, 0.238, 16.767], [8.685, 10.321, 7.097], [6.755, 2.39, 15.038], [0.257, 4.085, 6.24], [2.465, 3.141, 6.864], [6.388, 5.67, 16.868], [2.119, 8.528, 7.383], [7.323, 1.287, 8.864], [10.026, 3.853, 7.693], [3.101, 0.407, 6.797], [5.366, 3.873, 5.676], [6.128, 4.326, 11.456], [0.922, 7.451, 7.446], [10.263, 1.991, 16.602], [6.414, 2.901, 10.742], [9.201, 5.213, 8.094], [3.382, 3.544, 12.196], [5.631, 5.27, 10.179], [3.167, 1.871, 7.544], [7.318, 8.254, 6.211], [9.702, 2.493, 23.195], [8.347, 9.496, 24.655], [3.096, 5.992, 24.665], [8.346, 5.992, 24.657], [9.714, 5.991, 23.188], [7.045, 4.24, 24.294], [9.714, 9.494, 23.186], [9.529, 5.996, 21.076], [9.502, 9.5, 21.002], [8.196, 0.774, 19.202], [1.8, 7.742, 24.295], [7.051, 7.743, 24.286], [4.424, 2.426, 21.074], [8.288, 0.756, 22.705], [5.897, 2.495, 24.723], [1.894, 3.987, 15.202], [8.558, 7.716, 20.554], [3.038, 4.235, 22.714], [1.853, 7.977, 17.564], [1.792, 0.744, 24.302], [4.225, 0.617, 16.188], [6.978, 3.404, 20.374], [4.402, 5.855, 21.061], [6.903, 9.006, 19.756], [8.112, 9.508, 18.043], [0.644, 2.493, 24.724], [5.567, 4.24, 22.91], [10.129, 0.748, 19.834], [8.768, 4.199, 20.491], [4.462, 5.993, 23.192], [0.318, 4.24, 22.912], [5.906, 5.998, 24.715], [1.827, 2.509, 20.586], [9.622, 2.469, 20.966], [3.051, 7.745, 22.711], [5.566, 0.747, 22.91], [4.45, 2.494, 23.202], [10.039, 9.901, 18.135], [5.222, 7.736, 20.472], [1.106, 7.972, 13.56], [5.908, 9.491, 24.716], [8.934, 7.595, 18.6], [5.577, 7.744, 22.898], [6.087, 2.625, 17.618], [7.045, 0.746, 24.294], [6.866, 6.524, 20.397], [4.462, 9.494, 23.194], [8.309, 6.399, 17.045], [3.088, 2.496, 24.683], [2.692, 6.297, 18.201], [8.289, 4.234, 22.706], [4.01, 2.329, 17.129], [0.655, 5.996, 24.719], [2.814, 5.85, 14.083], [3.096, 9.496, 24.666], [3.785, 4.142, 18.677], [0.318, 0.747, 22.911], [3.037, 0.756, 22.716], [1.921, 7.319, 15.399], [2.144, 2.377, 16.469], [1.793, 4.24, 24.301], [8.338, 2.495, 24.674], [2.271, 9.35, 15.352], [0.329, 7.743, 22.902], [1.784, 5.504, 16.583], [8.302, 7.745, 22.701], [2.985, 0.892, 20.589], [2.913, 4.16, 20.598], [8.38, 4.925, 18.591], [0.654, 9.49, 24.718], [1.802, 5.569, 19.778], [3.618, 1.052, 18.703], [4.493, 7.126, 18.774], [7.313, 4.691, 12.461], [0.264, 1.861, 18.156], [8.644, 2.215, 16.726], [5.304, 9.241, 15.76], [1.756, 10.283, 17.434], [4.496, 9.65, 21.025], [0.324, 5.221, 14.015], [8.538, 3.211, 13.922], [4.033, 3.978, 15.782], [5.97, 4.808, 18.931], [5.192, 7.763, 13.756], [10.074, 7.116, 15.765], [9.045, 6.897, 13.159], [10.498, 3.178, 15.486], [1.417, 6.252, 11.992], [0.207, 0.599, 15.824], [7.356, 8.154, 16.646], [0.922, 10.257, 13.712], [5.067, 5.615, 14.839], [6.516, 1.023, 20.61], [1.478, 10.332, 19.846]]}, "structure_after_r2SCAN": {"cell_angstrom": [10.5, 10.5, 30.0], "elements": "O Si O O O O Si O O O Si O O O Si O O Si O Si O Si O O O Si O Si Si O Si Si O O O O Si O O O O O Si O O O O O Si Si Si Si O O O O O O O O Si O O Si Si Si O O Si O Si O Hf O O O Hf Hf Hf O O O Hf Hf O O O Hf Hf O O Hf O O O O Hf O O Hf Hf Hf O O O O O O Hf O Hf O O O O O Hf O Hf Hf O Hf O Hf O O O O O O Hf O Hf O O O O O Hf Hf O O O O O O O O La Th O O La O Th O O O O Th O O La Th La O", "tags": "1010111101100101101110101000101111011100001000010010101001000001011011002222222111221221121211111221122211222111212121212121212122112212121112111111111111111111111111", "positions_angstrom": [[4.813, 4.154, 12.487], [9.276, 6.598, 8.993], [0.95, 2.019, 11.025], [2.996, 5.014, 5.276], [7.457, 0.794, 11.351], [8.934, 9.127, 11.663], [9.628, 6.345, 14.389], [9.174, 0.719, 13.314], [1.563, 6.036, 7.006], [8.914, 6.561, 10.554], [7.036, 2.041, 16.319], [9.256, 2.443, 7.56], [2.486, 1.594, 9.0], [6.84, 9.704, 13.206], [8.118, 1.306, 7.449], [4.746, 9.359, 11.508], [2.723, 4.634, 11.096], [5.619, 5.34, 8.547], [2.338, 10.391, 11.198], [2.387, 1.416, 10.57], [8.43, 5.466, 15.058], [3.418, 9.474, 7.53], [2.417, 3.18, 13.348], [8.483, 7.932, 8.474], [2.724, 7.778, 10.763], [4.455, 5.193, 5.978], [5.246, 6.572, 5.616], [1.819, 4.564, 6.343], [5.831, 8.629, 12.447], [4.248, 5.209, 7.636], [3.379, 9.204, 10.635], [0.072, 3.259, 10.395], [-0.004, 4.516, 11.343], [3.919, 7.164, 15.908], [0.328, 7.123, 8.939], [6.782, 7.66, 11.566], [8.152, 10.363, 12.442], [3.624, 2.143, 11.29], [0.644, 3.569, 8.847], [4.739, 2.2, 7.693], [10.146, 8.079, 6.565], [4.772, 8.794, 6.954], [8.386, 7.572, 11.704], [6.522, 4.073, 8.027], [7.016, 1.912, 6.415], [3.622, 9.763, 9.132], [6.17, 6.789, 8.074], [9.053, 2.648, 10.338], [5.922, 2.996, 6.936], [5.887, 7.631, 6.701], [7.592, 1.971, 10.289], [8.675, 8.676, 7.049], [6.926, 0.421, 16.538], [8.685, 10.321, 7.097], [6.659, 2.649, 14.857], [0.257, 4.085, 6.24], [2.465, 3.141, 6.864], [6.388, 5.842, 16.683], [2.119, 8.528, 7.383], [7.323, 1.287, 8.864], [10.026, 3.853, 7.693], [3.101, 0.407, 6.797], [5.366, 3.873, 5.676], [6.081, 4.403, 11.442], [0.922, 7.451, 7.446], [10.267, 2.155, 16.393], [6.468, 3.02, 10.71], [9.201, 5.213, 8.094], [3.337, 3.539, 12.085], [5.583, 5.328, 10.164], [3.167, 1.871, 7.544], [7.318, 8.254, 6.211], [9.678, 2.771, 22.968], [8.323, 9.775, 24.429], [3.072, 6.271, 24.439], [8.322, 6.271, 24.43], [9.691, 6.27, 22.962], [7.021, 4.519, 24.068], [9.69, 9.772, 22.96], [9.516, 6.268, 20.86], [9.468, 9.766, 20.779], [8.174, 1.023, 18.956], [1.776, 8.021, 24.069], [7.028, 8.022, 24.06], [4.403, 2.71, 20.835], [8.264, 1.035, 22.478], [5.873, 2.773, 24.497], [1.911, 4.124, 15.071], [8.538, 7.967, 20.339], [3.014, 4.514, 22.488], [1.838, 8.148, 17.346], [1.768, 1.023, 24.076], [4.223, 0.775, 15.971], [7.0, 3.644, 20.162], [4.374, 6.128, 20.832], [6.878, 9.266, 19.54], [8.1, 9.746, 17.831], [0.62, 2.771, 24.498], [5.543, 4.519, 22.684], [10.096, 1.004, 19.628], [8.783, 4.454, 20.292], [4.438, 6.272, 22.966], [0.295, 4.519, 22.686], [5.883, 6.276, 24.488], [1.812, 2.773, 20.351], [9.619, 2.724, 20.76], [3.027, 8.024, 22.484], [5.542, 1.025, 22.684], [4.426, 2.773, 22.975], [10.03, 10.128, 17.929], [5.201, 8.009, 20.249], [1.129, 8.062, 13.355], [5.884, 9.77, 24.49], [8.926, 7.848, 18.4], [5.553, 8.023, 22.672], [6.096, 2.795, 17.45], [7.021, 1.024, 24.067], [6.837, 6.78, 20.173], [4.438, 9.773, 22.968], [8.313, 6.619, 16.877], [3.064, 2.774, 24.457], [2.725, 6.482, 17.975], [8.265, 4.512, 22.48], [4.024, 2.452, 16.918], [0.631, 6.275, 24.493], [2.849, 5.938, 13.866], [3.072, 9.774, 24.44], [3.78, 4.452, 18.457], [0.294, 1.026, 22.685], [3.013, 1.035, 22.489], [1.945, 7.438, 15.194], [2.129, 2.549, 16.378], [1.77, 4.518, 24.075], [8.315, 2.773, 24.448], [2.339, 9.461, 15.169], [0.305, 8.022, 22.675], [1.754, 5.672, 16.391], [8.278, 8.024, 22.475], [2.963, 1.153, 20.376], [2.889, 4.422, 20.379], [8.384, 5.168, 18.407], [0.63, 9.769, 24.491], [1.783, 5.813, 19.551], [3.645, 1.207, 18.506], [4.472, 7.462, 18.546], [7.177, 4.878, 12.496], [0.164, 2.122, 17.965], [8.631, 2.341, 16.359], [5.223, 9.293, 15.702], [1.737, 10.419, 17.264], [4.475, 9.93, 20.811], [0.355, 5.422, 13.911], [8.564, 3.32, 13.815], [4.019, 4.09, 15.596], [5.971, 5.023, 18.746], [5.188, 7.833, 13.672], [10.057, 7.305, 15.621], [8.99, 7.053, 13.084], [10.524, 3.32, 15.27], [1.471, 6.251, 11.902], [0.271, 0.765, 15.654], [7.33, 8.349, 16.468], [0.951, 10.355, 13.533], [5.141, 5.663, 14.661], [6.48, 1.269, 20.362], [1.449, 10.604, 19.638]]}, "run_times": ["melt and quench of 2 cells with the learned potential PET-MAD, 64 runs (166 atoms): 2,621 to 6,286 s each on 4 vCPUs (AMD EPYC, Intel Xeon).", "r²SCAN relaxation, 128 runs (166 atoms): 142 to 2,035 s each on 16 vCPUs (AMD EPYC, Intel Xeon).", "HSE06 single point, 4 runs (166 atoms): 445 to 639 s each on 16 vCPUs (AMD EPYC)."]}